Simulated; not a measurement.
{"formula": "PtIn6Si2O9", "space_group": "Fm-3m", "property": "electric field gradients and quadrupole couplings", "method": {"name": "r²SCAN", "program": "dft", "known_error": "In our tests on 74 crystals, 83 quadrupole couplings of various elements lay typically 10% from the measured ones, and within 25% four times in five, though small ones can be far off."}, "notes": ["The gradients are for atoms at rest. Vzz is the tensor's principal value of largest size. A coupling is the size of eQVzz/h, for the isotope's tabulated quadrupole moment Q (Stone, IAEA, INDC(NDS)-0833, 2021). A site's number counts its element's sites in the structure's order.", "Spin–orbit coupling is left out, which can move the gradients at and beside Pt and In. In our tests it moved some heavy elements' by next to nothing, and Bi's in Bi₂Se₃ by over half.", "The remaining notes are on the crystal's structure and ground state.", "The gap of an oxide of Zn, Cd, In or tetravalent Sn in r²SCAN is often half the real one."], "values": {"sites": {"Pt": {"Vzz_1e21_V_per_m2": 0.0}, "In": {"Vzz_1e21_V_per_m2": -18.3, "asymmetry": 0.0, "Vzz_axis": "along ⟨100⟩ (along its bonds to O and Pt)", "isotope": "115In", "quadrupole_coupling_size_MHz": 342, "highest_NQR_line_MHz": 57.0}, "Si": {"Vzz_1e21_V_per_m2": 0.0}, "O1": {"Vzz_1e21_V_per_m2": 0.0}, "O2": {"Vzz_1e21_V_per_m2": 3.89, "asymmetry": 0.0, "isotope": "17O", "quadrupole_coupling_size_MHz": 2.41, "highest_NQR_line_MHz": 0.722}}}, "structure": {"cell": {"a": 9.959}, "sites": [["Pt", "4a", 0, 0, 0], ["In", "24e", 0.2607, 0, 0], ["Si", "8c", 0.25, 0.25, 0.25], ["O", "4b", 0.5, 0.5, 0.5], ["O", "32f", 0.3451, 0.3451, 0.3451]], "relaxed_in": "r²SCAN", "starting_structure": "a guess, made by putting other elements into another crystal's structure, and relaxing or resizing it with learned potentials"}, "ground_state": {"method": "r²SCAN", "program": "dft", "energy_above_hull_meV_per_atom": 0, "magnetic_order": "none"}, "notes_on_the_results": {"notes": ["Among the atoms of In, Vzz lies along 3 different directions.", "By Löwdin's projections, In's p orbital along the axis of Vzz holds 0.60 electrons, and the two across it 0.37 each on average. These counts move charge from anions to cations, so they compare only between sites with like neighbours, and to about 0.03 electron. In our tests such counts followed large changes of a gradient, but not always those of about 10%."]}, "run_times": {"this_property": ["r²SCAN single point with electric field gradients (18 atoms, 6×6×6 k-mesh): 11 s on 4 vCPUs (AMD EPYC).", "r²SCAN single point (18 atoms, 6×6×6 k-mesh): 12 s on 4 vCPUs (AMD EPYC).", "Together these used 92 vCPU-seconds."]}}